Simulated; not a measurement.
{"formula": "SrCu(SeO3)2", "space_group": "C2/c", "property": "lattice thermal conductivity", "of": {"temperature_K": 600}, "method": {"name": "the phonons' Boltzmann equation with three-phonon, four-phonon and isotope scattering but none by spins, and wave-like tunnelling between branches, on forces from r²SCAN", "program": "The DFT code, phono3py 4.13 and FourPhonon 1.3, with our own scripts for the force constants", "known_error": "In our test of r²SCAN near 300 K on 7 crystals with such strongly damped phonons, it was typically a factor of 1.4 from the measured value, and mostly too low. None of those was a metal or a magnet, or held hydrogen."}, "notes": ["The conductivity is a mean over directions, for the perfect lattice as it is at 0 K, whether or not that survives to this temperature.", "The force constants were fitted to the forces in 36 randomly displaced supercells, with Born charges found by perturbation theory with PBEsol+U, on the crystal as relaxed in that, with a U of 7 eV on Cu.", "The strongest bonds set the cubic forces' share, which says little of a loosely held atom.", "The carriers' medians are weighted by the heat that each mode carries, and that of the free path needn't be the product of the other two. These medians follow whichever modes still carry the heat, so more scattering can raise them.", "The carriers' speed along a direction is only its part that way, and the figures that name no direction are of the mean.", "Branches are counted from the lowest at each wavevector.", "The phonons' mesh has 378 wavevectors, and a listed mode's share of the heat is that of all its equivalent wavevectors together. The modes nearest Γ also stand for the longer waves that the mesh misses, so their shares, and those of the lowest frequencies, depend on the mesh. The four-phonon rates are sampled at random, so the lifetime and share of a mode that is scattered mostly that way can be far off.", "Tunnelling between branches is in the conductivity, and is left out of the shares of the heat and of the medians.", "The grains' walls are taken to scatter every phonon. The values by axis within one grain have the bulk crystal's tunnelling.", "An element's sites are numbered in the order in which the structure lists them.", "The heat capacity and the diffusivity too are the vibrations' alone.", "Wavevectors q are in the reciprocal axes of the conventional cell.", "The remaining notes are on the crystal's structure and ground state.", "r²SCAN can choose the wrong magnetic order, or give one to a crystal that really has none."], "caution": "Some of these results are doubtful; see the notes after them.", "values": {"conductivity_W_per_m_K": 1.6, "conductivity_by_axis_W_per_m_K": {"a": 1.1, "b": 2.0, "c": 1.6}, "principal_conductivities_W_per_m_K": [0.87, 1.8, 2.0], "isotopically_pure_conductivity_W_per_m_K": 1.6, "conductivity_in_100_nm_grains_W_per_m_K": 1.4, "conductivity_by_axis_within_one_100_nm_grain_W_per_m_K": {"a": 0.96, "b": 1.9, "c": 1.4}, "frequency_below_which_heat_is_carried_in_100_nm_grains_cm-1": {"50%": 57, "90%": 231}, "percent_of_heat_by_the_lowest_three_branches_in_100_nm_grains": 46, "lattice_thermal_diffusivity_mm2_per_s": 0.62, "isochoric_heat_capacity_MJ_per_m3_K": 2.5, "heat_carriers": {"median_free_path_nm": 6.1, "median_speed_km_per_s": 2.0, "median_lifetime_ps": 3.1, "percent_of_heat_capacity_that_carries_half_the_heat": 1.4}, "heat_carriers_along_the_best_direction": {"median_speed_km_per_s": 1.7, "median_lifetime_ps": 2.0, "percent_of_heat_capacity_that_carries_half_the_heat": 1.9}, "heat_carriers_along_the_worst_direction": {"median_speed_km_per_s": 1.3, "median_lifetime_ps": 4.0, "percent_of_heat_capacity_that_carries_half_the_heat": 0.6}, "frequency_below_which_heat_is_carried_cm-1": {"50%": 51, "90%": 204}, "percent_of_heat_by_frequency_cm-1": {"0 to 50": 49, "50 to 100": 29, "100 to 150": 6, "150 to 200": 5, "200 to 250": 3, "250 to 300": 2, "300 to 350": 0, "350 to 400": 1, "400 to 450": 0, "over 450": 5}, "percent_of_heat_by_branch": {"1": 19, "2": 19, "3": 13, "4": 10, "5": 8, "6": 4, "7 to 60": 27}, "modes_that_carry_the_most_heat": [{"branch": 3, "at": "q = (1/7, 0, 0)", "equivalent_wavevectors": 2, "frequency_cm-1": 22, "speed_km_per_s": 3.9, "lifetime_ps": 16, "percent_of_heat": 2.3}, {"branch": 1, "at": "q = (1/7, 0, 0)", "equivalent_wavevectors": 2, "frequency_cm-1": 11, "speed_km_per_s": 2.2, "lifetime_ps": 48, "percent_of_heat": 2.2}, {"branch": 4, "at": "q = (0, 0, 1/3)", "equivalent_wavevectors": 2, "frequency_cm-1": 36, "speed_km_per_s": 4.6, "lifetime_ps": 7.2, "percent_of_heat": 2.1}, {"branch": 3, "at": "q = (1/7, 1/9, 0)", "equivalent_wavevectors": 4, "frequency_cm-1": 40, "speed_km_per_s": 4.4, "lifetime_ps": 5.2, "percent_of_heat": 2.0}, {"branch": 2, "at": "q = (1/7, 1/9, 0)", "equivalent_wavevectors": 4, "frequency_cm-1": 25, "speed_km_per_s": 3.1, "lifetime_ps": 9.6, "percent_of_heat": 1.9}, {"branch": 2, "at": "q = (0, 1/9, 0)", "equivalent_wavevectors": 2, "frequency_cm-1": 24, "speed_km_per_s": 3.2, "lifetime_ps": 14, "percent_of_heat": 1.8}, {"branch": 2, "at": "q = (1/7, 0, 0)", "equivalent_wavevectors": 2, "frequency_cm-1": 12, "speed_km_per_s": 2.0, "lifetime_ps": 47, "percent_of_heat": 1.8}, {"branch": 2, "at": "q = (0, 0, 1/3)", "equivalent_wavevectors": 2, "frequency_cm-1": 23, "speed_km_per_s": 3.0, "lifetime_ps": 13, "percent_of_heat": 1.7}], "heat_capacity_weighted_anharmonic_linewidth_percent_of_frequency": 5.4, "cubic_forces_at_classical_thermal_displacements_percent_of_harmonic": 24, "four_phonon_percent_of_heat_carrying_phonons_scattering": 20, "tunnelling_percent_of_conductivity": 27}, "structure": {"cell": {"a": 8.007, "b": 5.135, "c": 14.915, "beta": 90.34}, "sites": [["Sr", "4e", 0, 0.0541, 0.25], ["Cu", "4a", 0, 0, 0], ["Se", "8f", 0.146, 0.4968, 0.4071], ["O", "8f", 0.0251, 0.293, 0.0823], ["O", "8f", 0.0495, 0.2058, 0.8957], ["O", "8f", 0.1971, 0.4381, 0.3006]], "relaxed_in": "r²SCAN", "starting_structure": "a measured one from the Crystallography Open Database"}, "ground_state": {"method": "r²SCAN", "program": "dft", "energy_above_hull_meV_per_atom": 0, "magnetic_order": "antiferromagnetic"}, "notes_on_the_results": {"notes": ["The direction of the lowest principal value lies 31° from a.", "The forces are those of the antiferromagnetic state that was calculated, at 0 K. Its spins then have less symmetry than the crystal, so the fit averages the force constants over their domains, and misses the harmonic forces by 0.4%. Heat that the spins carry is left out, and so is their scattering of phonons. That scattering would lower the lattice's part, above all where the spins are disordered. In our test at 300 K, MnF₂, MnO and MnTe, and NiO and Fe₂O₃ with a U, came out at 0.7 to 1.4 times their measured conductivities, but Cr₂O₃ at 3.4 times.", "The conductivity would be 20% higher without four-phonon scattering, and unchanged in the relaxation-time approximation.", "Our own correction for the longest sound waves, which phono3py's mesh samples poorly, gives 9% of the conductivity.", "Tunnelling isn't calculated again for the mean values without four-phonon scattering, with one isotope of each element and in grains, but is held at 0.42 W/(m K).", "By the fitted force constants, the lowest optical mode at Γ is 41 cm⁻¹, moving the atoms mostly along a, with 37% of its kinetic energy on Sr, 34% on Se and 29% on O (14% on O3 and 10% on O2); and the lowest mode of the waves that double the cell, at q = (0, 0, 1/2), is 23 cm⁻¹, moving the atoms mostly along a, with 38% of its kinetic energy on Se, 25% on O, 24% on Sr and 13% on Cu. Under 40 cm⁻¹ the fit can be off by tens of cm⁻¹, and can hide a weak instability.", "At 600 K its phonons are strongly damped. Heat then also shifts their frequencies, which is left out, and can change the value by a third or more.", "A separate calculation of its harmonic spectrum, by frozen waves, found no imaginary mode at its own wavevectors.", "The remaining notes are on the crystal's structure and ground state.", "Without a U, the gap in r²SCAN of a compound with moments on an open d shell can be several times too narrow."]}, "run_times": {"this_property": ["Drawing of randomly displaced supercells: 2 s on 4 vCPUs (AMD EPYC).", "r²SCAN single point, 40 runs (spin-polarised): from 43 s (120 atoms, 4 k-points) to 5.5 min (200 atoms, 2×2×2 k-mesh) on 16 vCPUs (AMD EPYC), summing to 57 min.", "PBEsol+U single point, 3 runs (40 atoms, spin-polarised): from 11 s (16 k-points) to 32 s (64 k-points) on 16 vCPUs (AMD EPYC), summing to 56 s.", "PBEsol+U search for the lowest filling of the orbitals (40 atoms, 6 k-points, spin-polarised, light settings): 31 s on 4 vCPUs (AMD EPYC).", "PBEsol+U relaxation (40 atoms, 16 k-points, spin-polarised, 6 steps): 24 s on 16 vCPUs (AMD EPYC).", "PBEsol+U single point with band energies, 2 runs (40 atoms, 64 k-points, spin-polarised): 44 s (bands at 52 k-points) and 62 s (bands at 66 k-points) on 16 vCPUs (AMD EPYC).", "PBEsol+U DFPT permittivity and Born charges with their ground state (40 atoms, 30 k-points, 48-point k-mesh for the field's response in a reduced basis, spin-polarised): 10 min on 32 vCPUs (AMD EPYC).", "phono3py and FourPhonon, phonon Boltzmann transport with three-phonon scattering and randomly sampled four-phonon processes, after a fit of force constants to given forces (20 atoms, 378 three-phonon q-points): 11 min on 16 vCPUs (AMD EPYC).", "Together these used 25 vCPU-hours."]}}